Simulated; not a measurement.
{"formula": "La8Ni2Ir", "space_group": "C2/m", "property": "relaxed structure and formation energy", "method": {"name": "r²SCAN", "program": "dft", "known_error": "On alloys and other crystals with few anions or none in our tests, it missed measured formation enthalpies by 0.05 eV per atom and volumes by 1.5% on average. Its competing phases and elements may have used any of our builds. Put on one zero, their energies agreed within 0.13 meV per atom in nine of ten, but about one magnetic run in fifty ended in another state."}, "notes": ["A learned potential took the relaxation's first steps, and DFT finished it. No distortion of lower symmetry was looked for, except any that an order of spins or orbitals brings, so the crystal may be unstable against one.", "The values with spin–orbit coupling rest on a further run, with no atom moved and the spins started along c. All the others leave it out.", "The hull is built from a list of measured and predicted phases of these elements, in the same method. Most of those were relaxed by a learned potential and then loosely by DFT, which in a few left the potential's cell as it was.", "In our tests the cohesive energies of 22 transition metals missed by 0.4 eV per atom on average, and a compound carries its elements' errors in proportion.", "The states at the Fermi level are averaged over about 0.1 eV.", "A label such as La1 counts that element's sites, in the structure's order.", "The formation energy is relative to double hcp La, ferromagnetic fcc Ni and fcc Ir.", "Our list of phases has no other structure of this formula, so none was compared."], "caution": "Some of these results are doubtful; see the notes after them.", "values": {"formation_energy_eV_per_atom": -0.274, "energy_above_hull_meV_per_atom": 42, "cohesive_energy_eV_per_atom": 4.63, "band_gap_eV": 0.0, "states_at_fermi_level_per_eV_per_atom": 0.91, "unenhanced_sommerfeld_coefficient_mJ_per_K2_per_mol_of_atoms": 2.15, "density_g_per_cm3": 6.71, "volume_Å3_per_atom": 31.99, "magnetic_order": "ferromagnetic", "kind_of_order_is_decided_in_this_method": false, "net_moment_μB_per_formula_unit": 0.92, "formation_energy_with_spin_orbit_eV_per_atom": -0.268, "band_gap_with_spin_orbit_eV": 0.0, "states_at_fermi_level_with_spin_orbit_per_eV_per_atom": 0.91, "dimensions_of_bonding": 3, "is_polar": false, "nearest_neighbours_Å": {"La–Ir": 2.78, "La–Ni": 2.86}, "neighbours": {"La1": "2 Ni at 2.86 Å (88° apart) and 11 La at 3.44 to 3.96 Å", "La2": "2 Ni at 2.94 Å, 1 Ir at 3.01 Å and 12 La at 3.66 to 4.24 Å", "La3": "2 Ni at 2.91 Å (86° apart) and 8 La at 3.44 to 3.96 Å [1 more Ni at 3.93 Å]", "La4": "2 Ir at 2.78 Å (91° apart), 1 Ni at 3.59 Å and 9 La at 3.80 to 4.02 Å", "Ni": "7 La (6 at 2.86 to 2.94 and 1 at 3.59 Å)", "Ir": "6 La (4 at 2.78 and 2 at 3.01 Å) [octahedron]"}, "shortest_distances_of_other_pairs_Å": {"Ni–Ni": 3.96, "Ir–Ir": 3.96}, "lowest_mixture_of_other_formulas": [{"formula": "La7Ni3", "space_group": "P6_3mc", "share_of_atoms": 0.455, "formation_energy_eV_per_atom": -0.2, "structure_is_from": "the Materials Project"}, {"formula": "La3Ir", "space_group": "Pnma", "share_of_atoms": 0.364, "formation_energy_eV_per_atom": -0.535, "structure_is_from": "the Materials Project"}, {"formula": "La3Ni", "space_group": "Pnma", "share_of_atoms": 0.182, "formation_energy_eV_per_atom": -0.167, "structure_is_from": "the Materials Project"}], "energy_above_that_mixture_meV_per_atom": 42}, "structure": {"cell": {"a": 19.314, "b": 3.963, "c": 9.216, "beta": 93.89}, "sites": [["La", "4i", 0.1009, 0, 0.547], ["La", "4i", 0.1535, 0, 0.962], ["La", "4i", 0.273, 0, 0.6701], ["La", "4i", 0.4866, 0, 0.7885], ["Ni", "4i", 0.3313, 0, 0.2695], ["Ir", "2a", 0, 0, 0]], "relaxed_in": "r²SCAN", "before_relaxation": {"source": "a calculated one from the Alexandria database", "space_group": "C2/m", "cell": {"a": 19.125, "b": 3.997, "c": 9.115, "beta": 93.98}, "sites": [["La", "4i", 0.1009, 0, 0.5473], ["La", "4i", 0.1546, 0, 0.965], ["La", "4i", 0.2757, 0, 0.6682], ["La", "4i", 0.4876, 0, 0.7858], ["Ni", "4i", 0.3299, 0, 0.267], ["Ir", "2a", 0, 0, 0]]}}, "notes_on_the_results": {"notes": ["The magnetic order is undecided, since the lowest states are too close to rank with confidence. DFT often gives a metal weak moments that the real one lacks, so this one's may not be real."]}, "run_times": {"relaxation_and_ground_state": ["The learned potential PET-OMat, first guess at the structure, which DFT may not use (11 atoms): 10 s on 4 vCPUs (AMD EPYC).", "r²SCAN single point, 2 runs (11 atoms): 22 s (108 k-points, light settings) and 64 s (36 k-points, spin-polarised) on 4 vCPUs (AMD EPYC).", "r²SCAN single point, 12 runs (11 atoms): from 18 s (270 k-points) to 1.7 min (270 k-points, spin-polarised) on 16 vCPUs (AMD EPYC), summing to 9.7 min.", "r²SCAN relaxation, 2 runs (11 atoms, 120 k-points): 30 s (6 steps) and 2.0 min (spin-polarised, 7 steps) on 16 vCPUs (AMD EPYC).", "r²SCAN single point with band energies (11 atoms, 270 k-points, bands at 204 k-points, spin-polarised): 2.4 min on 16 vCPUs (AMD EPYC).", "r²SCAN single point with density of states (11 atoms, 80 k-points, 640-point k-mesh for the density of states, spin-polarised): 90 s on 16 vCPUs (AMD EPYC).", "r²SCAN+SOC single point with density of states (11 atoms, 80 k-points, 640-point k-mesh for the density of states): 5.1 min on 16 vCPUs (AMD EPYC).", "Together these used 5.8 vCPU-hours."]}}